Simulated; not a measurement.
{"formula": "ZnS", "space_group": "P3m1", "property": "Bader charges", "method": {"name": "r²SCAN, with Bader's analysis of the density", "program": "our DFT code", "known_error": "In our tests on over 100 crystals, our DFT code's and VASP's mean charges of an element differed by 0.01 e in the median, and by about 0.3 e at most, in perchlorates, where our DFT code's match a calculation with all the electrons."}, "notes": ["A Bader charge is not an oxidation state: in a salt it's usually smaller, and in an alloy it also counts how the atoms share the space.", "Our own script averages the atoms' charges, and gives any maximum of the density on a bond between two like atoms of a non-metal or metalloid to those atoms.", "The remaining notes are on the crystal's structure and ground state.", "The gap in r²SCAN is typically 20 to 30% too narrow, by our tests."], "values": {"mean_charges_e": {"Zn": 0.97, "S": -0.97}, "mean_basin_volumes_Å3": {"Zn": 13.1, "S": 26.0}}, "structure": {"cell": {"a": 3.811, "c": 74.723}, "sites": [["Zn", "1a", 0, 0, 0], ["Zn", "1a", 0, 0, 0.0834], ["Zn", "1a", 0, 0, 0.2083], ["Zn", "1a", 0, 0, 0.2918], ["Zn", "1a", 0, 0, 0.4167], ["Zn", "1a", 0, 0, 0.5001], ["Zn", "1a", 0, 0, 0.6251], ["Zn", "1a", 0, 0, 0.75], ["Zn", "1a", 0, 0, 0.875], ["Zn", "1b", "1/3", "2/3", 0.0417], ["Zn", "1b", "1/3", "2/3", 0.1667], ["Zn", "1b", "1/3", "2/3", 0.3334], ["Zn", "1b", "1/3", "2/3", 0.4584], ["Zn", "1b", "1/3", "2/3", 0.5834], ["Zn", "1b", "1/3", "2/3", 0.7083], ["Zn", "1b", "1/3", "2/3", 0.7918], ["Zn", "1b", "1/3", "2/3", 0.9167], ["Zn", "1c", "2/3", "1/3", 0.1251], ["Zn", "1c", "2/3", "1/3", 0.25], ["Zn", "1c", "2/3", "1/3", 0.375], ["Zn", "1c", "2/3", "1/3", 0.5418], ["Zn", "1c", "2/3", "1/3", 0.6667], ["Zn", "1c", "2/3", "1/3", 0.8334], ["Zn", "1c", "2/3", "1/3", 0.9584], ["S", "1a", 0, 0, 0.0312], ["S", "1a", 0, 0, 0.1146], ["S", "1a", 0, 0, 0.2396], ["S", "1a", 0, 0, 0.323], ["S", "1a", 0, 0, 0.4479], ["S", "1a", 0, 0, 0.5313], ["S", "1a", 0, 0, 0.6563], ["S", "1a", 0, 0, 0.7813], ["S", "1a", 0, 0, 0.9063], ["S", "1b", "1/3", "2/3", 0.073], ["S", "1b", "1/3", "2/3", 0.1979], ["S", "1b", "1/3", "2/3", 0.3646], ["S", "1b", "1/3", "2/3", 0.4897], ["S", "1b", "1/3", "2/3", 0.6146], ["S", "1b", "1/3", "2/3", 0.7396], ["S", "1b", "1/3", "2/3", 0.823], ["S", "1b", "1/3", "2/3", 0.9479], ["S", "1c", "2/3", "1/3", 0.1563], ["S", "1c", "2/3", "1/3", 0.2813], ["S", "1c", "2/3", "1/3", 0.4063], ["S", "1c", "2/3", "1/3", 0.573], ["S", "1c", "2/3", "1/3", 0.6979], ["S", "1c", "2/3", "1/3", 0.8646], ["S", "1c", "2/3", "1/3", 0.9896]], "relaxed_in": "r²SCAN", "starting_structure": "a calculated one from the Materials Project"}, "ground_state": {"method": "r²SCAN", "program": "our DFT code", "energy_above_hull_meV_per_atom": 0, "magnetic_order": "none"}, "run_times": {"this_property": ["Our DFT code, r²SCAN single point with Bader charges (48 atoms, 100 k-points): 1.9 min on 16 vCPUs (Intel Xeon)."]}}